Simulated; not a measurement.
{"formula": "Nb2CuAs", "space_group": "P2_1/m", "property": "relaxed structure and formation energy", "method": {"name": "r²SCAN", "program": "dft", "known_error": "On compounds other than oxides and halides in our tests, it missed measured formation enthalpies by 0.06 eV per atom and volumes by 1.6% on average. Its competing phases and elements may have used any of our builds. Put on one zero, their energies agreed within 0.13 meV per atom in nine of ten, but about one magnetic run in fifty ended in another state."}, "notes": ["A learned potential took the relaxation's first steps, and DFT finished it. No distortion of lower symmetry was looked for, except any that an order of spins or orbitals brings, so the crystal may be unstable against one.", "The hull is built from a list of measured and predicted phases of these elements, in the same method. Most of those were relaxed by a learned potential and then loosely by DFT, which in a few left the potential's cell as it was.", "In our tests the cohesive energies of 22 transition metals missed by 0.4 eV per atom on average, and a compound carries its elements' errors in proportion.", "The states at the Fermi level are averaged over about 0.1 eV.", "A label such as Nb1 counts that element's sites, in the structure's order.", "The formation energy is relative to bcc Nb, fcc Cu and black As (not its usual form).", "Our list of phases has no other structure of this formula, so none was compared."], "structure": {"cell": {"a": 5.171, "b": 3.658, "c": 7.023, "beta": 109.34}, "sites": [["Nb", "2e", 0.1855, 0.25, 0.4236], ["Nb", "2e", 0.1871, 0.25, 0.9235], ["Cu", "2e", 0.6559, 0.25, 0.7875], ["As", "2e", 0.6433, 0.25, 0.2844]], "relaxed_in": "r²SCAN", "before_relaxation": {"source": "a calculated one from the Alexandria database", "space_group": "P2_1/m", "cell": {"a": 5.208, "b": 3.692, "c": 7.06, "beta": 109.29}, "sites": [["Nb", "2e", 0.1855, 0.25, 0.4238], ["Nb", "2e", 0.1866, 0.25, 0.923], ["Cu", "2e", 0.6563, 0.25, 0.7876], ["As", "2e", 0.6447, 0.25, 0.2846]]}}, "values": {"formation_energy_eV_per_atom": -0.402, "energy_above_hull_meV_per_atom": 78, "cohesive_energy_eV_per_atom": 5.31, "band_gap_eV": 0.0, "states_at_fermi_level_per_eV_per_atom": 0.3, "unenhanced_sommerfeld_coefficient_mJ_per_K2_per_mol_of_atoms": 0.72, "density_g_per_cm3": 8.59, "volume_Å3_per_atom": 15.67, "magnetic_order": "none", "dimensions_of_bonding": 3, "is_polar": false, "nearest_neighbours_Å": {"Cu–As": 2.34, "Nb–Cu": 2.59, "Nb–As": 2.65}, "neighbours": {"Nb1": "4 As (1 at 2.65, 2 at 2.67 and 1 at 2.84 Å), 3 Cu (2 at 2.65 and 1 at 2.89 Å) and 10 Nb at 3.09 to 3.66 Å", "Nb2": "4 Cu (1 at 2.59, 2 at 2.65 and 1 at 2.89 Å), 3 As (2 at 2.66 and 1 at 2.83 Å) and 10 Nb at 3.10 to 3.66 Å", "Cu": "2 As at 2.34 Å (103° apart) and 7 Nb (1 at 2.59, 4 at 2.65 and 2 at 2.89 Å)", "As": "2 Cu at 2.34 Å (103° apart) and 7 Nb at 2.65 to 2.84 Å"}, "shortest_distances_of_other_pairs_Å": {"Cu–Cu": 3.66}, "lowest_mixture_of_other_formulas": [{"formula": "Nb2As", "space_group": "Pnnm", "share_of_atoms": 0.75, "formation_energy_eV_per_atom": -0.64, "structure_is_by_analogy": true}, {"formula": "Cu", "share_of_atoms": 0.25}], "energy_above_that_mixture_meV_per_atom": 78}, "notes_on_the_results": {"notes": ["Through its 4 As, Nb1 shares edges with 5 Nb, and corners with 14 Nb (Nb–As–Nb 73 to 144°). Through its 3 As, Nb2 shares edges with 3 Nb, and corners with 12 Nb (Nb–As–Nb 73 to 144°). That count leaves out Cu.", "No lower state came from starting with parallel spins."]}, "run_times": {"relaxation_and_ground_state": ["The learned potential PET-MAD, first guess at the structure, which DFT may not use (8 atoms): 9 s on 4 vCPUs (AMD EPYC).", "r²SCAN single point, 4 runs (8 atoms): from 6 s (72 k-points, spin-polarised) to 16 s (240 k-points, spin-polarised, light settings) on 4 vCPUs (AMD EPYC), summing to 43 s.", "r²SCAN single point (8 atoms, 672 k-points): 10 s on 16 vCPUs (AMD EPYC).", "r²SCAN relaxation (8 atoms, 300 k-points, 5 steps): 10 s on 16 vCPUs (AMD EPYC).", "r²SCAN single point with band energies (8 atoms, 336 k-points, bands at 481 k-points): 11 s on 16 vCPUs (AMD EPYC).", "Together these used 12 vCPU-minutes."]}}